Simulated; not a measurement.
{"material": "amorphous SiO₂/largely crystalline HfO₂ with an oxide layer of 75% Ra and 25% Ta", "family": "dipole layers between amorphous silica and largely crystalline hafnia", "design": {"dopant": "Ra", "codopant": "Ta", "share": 25}, "added_cations_1e14_per_cm2": {"Ra": 5.44, "Ta": 1.81}, "method": "Learned potentials made this structure. NEP89 quenched the two films, and PET-MAD relaxed them, and then, with every mass set to 25 u, melted the middle of the stack at 5000 K, held it at 3200 K for 4.5 ps, cooled it to 1400 K in 9 ps and then to 100 K, and relaxed it. r²SCAN at 500 eV (PAW, Γ point, dipole correction) then relaxed it for up to 12 steps, towards 0.12 eV/Å. Atoms tagged 0 stayed where the potentials put them, and those tagged 2 moved as one body. The undoped stacks' and crystalline oxides' values were calculated beforehand in the DFT code, with the same PAW files. A threshold shift is the vacuum step of a blank, which is the same stack with a layer of HfO₂, less this stack's.", "check_against_measurements": "This method missed its check: for six elements, differences between mean shifts were 0.32 V off, where 0.25 was allowed and predicting no change gives 0.44. That supports a large change's direction, and not its size. The other quantities are unchecked. No measured shift was compared for Ra.", "limits": "There is no silicon channel, gate metal or fixed charge, and the layer was put at the interface by hand. The potentials have no explicit long-range electrostatics. PET-MAD's energies favour large dipoles more than r²SCAN's do, so it probably exaggerates differences between layers. The slab's free faces can set its gap. The melt's height is fixed by an assumed volume for each oxide, which the added thickness mostly repeats.", "note": "This is one small glass. Its step scatters from glass to glass by 0.6 to 1.2 V, depending on the layer, so only the mean of many is a prediction. A state's shares are as the DFT code divides it among the atoms, and another division would give other shares.", "zero_of_the_shifts": "The blank only adds HfO₂ to HfO₂, which should shift nothing, yet its vacuum step lies 0.26 ± 0.05 V from that of the stack with no layer, for an unknown cause. So the zero of these shifts is unsure by about that much, and those from the blank were mostly more negative than the measured ones.", "threshold_shift_of_all_cells_V": {"mean": -0.951, "standard_error": 0.089, "cells": 128, "mean_from_the_stack_with_no_layer": -0.686}, "r2SCAN": {"vacuum_step_hafnia_less_silica_eV": 0.369, "slab_gap_eV": 3.427, "highest_filled_state_shares": {"O": 0.93, "Si": 0.0, "Hf": 0.04, "Ra": 0.02, "Ta": 0.0}, "lowest_empty_state_shares": {"O": 0.69, "Si": 0.29, "Hf": 0.0, "Ra": 0.01, "Ta": 0.0}, "threshold_shift_V": -2.313, "largest_force_left_eV_per_angstrom": 0.073, "dopants": {"Ra": {"effective_coordination_number": 7.18, "oxygen_bond_angstrom": 2.864, "share_of_its_oxygens_on_Si": 0.29, "share_of_its_oxygens_on_Hf": 0.71}, "Ta": {"effective_coordination_number": 4.58, "oxygen_bond_angstrom": 1.895, "share_of_its_oxygens_on_Si": 0.1, "share_of_its_oxygens_on_Hf": 0.8}}, "Si_O_Si_bridges": 44, "oxygens_on_one_Si": 7, "O_O_bonds": 0}, "structure_from_the_learned_potentials": {"cell_angstrom": [10.5, 10.5, 30.0], "elements": "O O O O O Si Si O Si Si Si Si O O O O O O Si O O O Si O Si Si O Si Si O O O O O O Si O O O O Si O O O O Si Si Si O O O Si Si Si O O O O O O O Si O O O Si O O Si Si O O Hf Hf O Hf Hf O Hf O O O O O Hf O O O O Hf O O Hf Hf Hf Hf Hf O Hf O O Hf Hf O O O O O O O O Hf O O Hf O Hf O O O O O Hf O O Hf O O O O O Hf O O O O Hf O Hf O O O Hf O O Ra O O Ra Ra O Ta O Ra Ta O O O Ra O O Ra O", "tags": "1110001010101101001111000100110001011100111010110101001111011100011100002121211222111211111221211111222121112222222222212111111221222111211212221111111111111111111", "positions_angstrom": [[7.762, 0.874, 9.703], [1.256, 8.638, 9.929], [5.821, 1.487, 14.472], [3.056, 2.138, 5.241], [9.836, 2.84, 7.534], [6.588, 8.017, 8.491], [6.196, 8.404, 14.048], [6.633, 6.939, 7.287], [2.704, 8.244, 9.332], [5.746, 5.693, 6.799], [3.182, 5.313, 11.111], [9.728, 3.36, 5.98], [6.995, 9.789, 13.505], [1.127, 1.317, 14.233], [7.892, 8.933, 8.336], [2.852, 0.48, 10.687], [4.562, 0.267, 6.409], [6.863, 2.815, 7.474], [5.302, 7.372, 11.147], [2.532, 4.762, 12.498], [2.655, 4.308, 9.904], [6.386, 7.425, 9.98], [1.737, 2.535, 6.075], [1.404, 1.349, 7.151], [3.181, 6.99, 6.654], [1.251, 5.234, 9.843], [0.522, 5.616, 8.483], [4.098, 9.515, 7.275], [6.086, 0.636, 13.202], [4.627, 0.001, 12.585], [2.936, 9.624, 8.427], [5.341, 8.984, 8.164], [10.031, 4.957, 6.105], [9.58, 2.365, 15.629], [1.696, 6.51, 6.253], [1.405, 1.136, 10.94], [3.982, 8.509, 10.69], [0.582, 10.492, 11.711], [3.284, 7.019, 8.289], [5.412, 4.876, 8.16], [4.182, 10.225, 11.068], [0.629, 1.633, 9.624], [7.214, 7.521, 14.956], [1.871, 3.975, 6.844], [2.132, 6.496, 10.552], [6.883, 3.196, 5.879], [1.151, 3.876, 12.244], [0.443, 2.617, 14.798], [3.531, 8.483, 6.152], [0.261, 3.787, 13.584], [0.426, 2.668, 5.119], [0.177, 8.972, 11.139], [5.512, 3.273, 8.274], [0.095, 1.511, 8.107], [9.303, 9.339, 10.354], [5.9, 7.697, 12.558], [0.32, 4.604, 11.02], [4.807, 8.749, 14.708], [6.562, 4.777, 5.75], [5.382, 0.182, 10.136], [3.822, 6.442, 19.363], [8.608, 10.119, 9.134], [9.449, 0.382, 8.009], [4.343, 6.039, 6.074], [8.344, 2.953, 5.272], [6.434, 1.399, 10.394], [5.754, 2.751, 9.798], [0.031, 8.062, 12.401], [0.892, 5.282, 6.945], [4.426, 1.811, 6.032], [4.299, 2.592, 7.455], [5.72, 2.302, 5.184], [7.388, 1.811, 24.451], [0.134, 3.1, 20.78], [2.135, 0.668, 24.87], [0.622, 8.355, 20.761], [3.887, 1.818, 24.45], [4.075, 9.337, 19.05], [9.176, 0.389, 19.701], [2.132, 5.921, 24.878], [0.384, 3.071, 22.872], [9.135, 8.361, 24.82], [8.875, 5.674, 17.144], [0.673, 0.265, 16.906], [5.655, 5.475, 19.461], [5.64, 0.667, 24.874], [7.699, 6.923, 19.291], [2.215, 5.331, 17.482], [0.594, 1.554, 19.63], [7.237, 2.931, 20.764], [9.05, 4.354, 21.11], [0.382, 5.596, 23.063], [3.883, 7.071, 24.448], [1.855, 5.768, 19.536], [9.136, 9.729, 23.341], [7.459, 7.321, 17.025], [7.26, 8.33, 20.786], [5.728, 4.246, 21.179], [9.015, 5.351, 19.107], [9.381, 8.331, 16.842], [9.133, 5.919, 24.881], [0.384, 1.814, 24.451], [5.636, 9.732, 23.345], [6.193, 1.497, 19.948], [5.635, 5.923, 24.877], [2.175, 7.037, 21.093], [5.624, 9.496, 21.2], [1.886, 4.199, 20.94], [7.387, 0.346, 23.053], [5.634, 3.11, 24.825], [9.136, 3.106, 24.833], [2.134, 9.735, 23.342], [2.132, 8.362, 24.814], [0.384, 8.322, 22.861], [7.386, 7.068, 24.45], [0.384, 0.349, 23.055], [9.134, 4.478, 23.358], [7.394, 3.069, 22.872], [5.631, 8.364, 24.82], [1.45, 8.357, 15.792], [3.886, 8.323, 22.862], [8.966, 1.776, 21.105], [0.279, 2.158, 17.6], [4.171, 3.59, 15.722], [7.594, 9.711, 19.333], [5.752, 10.334, 18.624], [2.214, 9.578, 21.211], [7.39, 8.318, 22.864], [3.884, 5.596, 23.065], [4.407, 3.955, 18.645], [3.888, 0.349, 23.058], [5.635, 4.484, 23.355], [2.137, 3.109, 24.825], [0.126, 4.021, 18.839], [9.178, 9.238, 21.261], [10.432, 6.533, 19.966], [0.383, 7.07, 24.447], [5.689, 7.006, 20.854], [3.915, 8.139, 20.704], [9.134, 0.662, 24.871], [1.613, 7.742, 18.473], [7.387, 5.595, 23.064], [2.132, 4.482, 23.354], [3.887, 3.071, 22.868], [7.347, 4.138, 19.112], [9.798, 9.921, 14.247], [6.239, 8.82, 17.339], [1.278, 3.385, 15.996], [6.874, 2.964, 16.455], [3.917, 7.477, 16.795], [4.644, 5.899, 11.188], [3.192, 3.713, 17.226], [8.905, 1.594, 18.146], [0.266, 5.953, 15.409], [0.576, 8.921, 17.373], [6.714, 1.52, 11.98], [1.652, 2.422, 11.845], [0.068, 9.543, 19.203], [3.505, 1.755, 20.449], [2.419, 2.116, 17.846], [5.24, 1.094, 17.289], [3.49, 0.601, 15.394], [6.014, 5.986, 17.45]]}, "structure_after_r2SCAN": {"cell_angstrom": [10.5, 10.5, 30.0], "elements": "O O O O O Si Si O Si Si Si Si O O O O O O Si O O O Si O Si Si O Si Si O O O O O O Si O O O O Si O O O O Si Si Si O O O Si Si Si O O O O O O O Si O O O Si O O Si Si O O Hf Hf O Hf Hf O Hf O O O O O Hf O O O O Hf O O Hf Hf Hf Hf Hf O Hf O O Hf Hf O O O O O O O O Hf O O Hf O Hf O O O O O Hf O O Hf O O O O O Hf O O O O Hf O Hf O O O Hf O O Ra O O Ra Ra O Ta O Ra Ta O O O Ra O O Ra O", "tags": "1110001010101101001111000100110001011100111010110101001111011100011100002121211222111211111221211111222121112222222222212111111221222111211212221111111111111111111", "positions_angstrom": [[7.69, 0.881, 9.67], [1.223, 8.732, 9.951], [5.454, 1.846, 14.379], [3.056, 2.138, 5.241], [9.836, 2.84, 7.534], [6.588, 8.017, 8.491], [5.874, 8.604, 14.138], [6.633, 6.939, 7.287], [2.66, 8.247, 9.374], [5.746, 5.693, 6.799], [3.154, 5.411, 11.174], [9.728, 3.36, 5.98], [6.692, 10.029, 13.747], [0.748, 1.625, 14.287], [7.892, 8.933, 8.336], [2.77, 0.641, 10.61], [4.562, 0.267, 6.409], [6.863, 2.815, 7.474], [5.256, 7.5, 11.184], [2.451, 4.876, 12.525], [2.657, 4.404, 9.946], [6.328, 7.463, 9.989], [1.737, 2.535, 6.075], [1.404, 1.349, 7.151], [3.181, 6.99, 6.654], [1.245, 5.302, 9.864], [0.522, 5.616, 8.483], [4.098, 9.515, 7.275], [5.826, 0.841, 13.259], [4.443, 0.162, 12.55], [2.936, 9.624, 8.427], [5.341, 8.984, 8.164], [10.031, 4.957, 6.105], [9.101, 2.661, 15.55], [1.696, 6.51, 6.253], [1.32, 1.25, 10.98], [3.914, 8.593, 10.683], [0.557, 10.571, 11.753], [3.284, 7.019, 8.289], [5.412, 4.876, 8.16], [4.064, 10.339, 11.04], [0.555, 1.708, 9.63], [6.853, 7.707, 15.06], [1.871, 3.975, 6.844], [2.138, 6.608, 10.516], [6.883, 3.196, 5.879], [1.033, 4.024, 12.319], [0.034, 2.908, 14.863], [3.531, 8.483, 6.152], [0.084, 4.082, 13.61], [0.426, 2.668, 5.119], [0.148, 9.05, 11.196], [5.512, 3.273, 8.274], [0.095, 1.511, 8.107], [9.285, 9.418, 10.374], [5.825, 7.951, 12.562], [0.277, 4.741, 11.024], [4.411, 8.868, 14.642], [6.562, 4.777, 5.75], [5.295, 0.228, 10.107], [3.263, 6.782, 19.47], [8.584, 10.142, 9.14], [9.449, 0.382, 8.009], [4.343, 6.039, 6.074], [8.344, 2.953, 5.272], [6.378, 1.401, 10.409], [5.74, 2.771, 9.791], [-0.055, 8.13, 12.435], [0.892, 5.282, 6.945], [4.426, 1.811, 6.032], [4.299, 2.592, 7.455], [5.72, 2.302, 5.184], [6.802, 2.119, 24.568], [-0.432, 3.416, 20.884], [1.549, 0.976, 24.987], [0.046, 8.672, 20.867], [3.301, 2.126, 24.567], [3.539, 9.699, 19.168], [8.59, 0.721, 19.797], [1.546, 6.229, 24.995], [-0.202, 3.379, 22.988], [8.549, 8.669, 24.936], [8.315, 5.948, 17.26], [0.18, 0.567, 16.999], [5.073, 5.783, 19.549], [5.053, 0.975, 24.99], [7.177, 7.25, 19.416], [1.666, 5.644, 17.581], [0.016, 1.848, 19.75], [6.654, 3.263, 20.871], [8.488, 4.685, 21.238], [-0.204, 5.904, 23.18], [3.296, 7.379, 24.565], [1.314, 6.088, 19.647], [8.549, 10.037, 23.458], [6.944, 7.623, 17.154], [6.686, 8.656, 20.901], [5.148, 4.562, 21.296], [8.458, 5.658, 19.217], [8.867, 8.61, 16.934], [8.546, 6.227, 24.998], [-0.202, 2.122, 24.568], [5.05, 10.04, 23.462], [5.686, 1.797, 20.05], [5.048, 6.231, 24.994], [1.61, 7.363, 21.201], [5.051, 9.815, 21.333], [1.309, 4.525, 21.069], [6.801, 0.654, 23.17], [5.048, 3.418, 24.942], [8.55, 3.414, 24.95], [1.548, 10.043, 23.458], [1.545, 8.67, 24.931], [-0.202, 8.63, 22.978], [6.799, 7.376, 24.567], [-0.202, 0.657, 23.172], [8.548, 4.786, 23.475], [6.808, 3.377, 22.989], [5.045, 8.672, 24.937], [0.908, 8.687, 15.884], [3.299, 8.631, 22.978], [8.39, 2.119, 21.191], [-0.237, 2.427, 17.7], [3.635, 3.837, 15.836], [7.033, 10.007, 19.438], [5.224, 10.65, 18.689], [1.627, 9.897, 21.322], [6.803, 8.626, 22.98], [3.298, 5.904, 23.182], [3.838, 4.276, 18.762], [3.302, 0.657, 23.174], [5.049, 4.792, 23.472], [1.55, 3.417, 24.942], [-0.456, 4.303, 18.956], [8.603, 9.577, 21.384], [9.893, 6.846, 20.059], [-0.203, 7.378, 24.564], [5.124, 7.337, 20.938], [3.346, 8.471, 20.8], [8.547, 0.971, 24.988], [1.08, 8.087, 18.611], [6.801, 5.903, 23.181], [1.546, 4.79, 23.471], [3.3, 3.379, 22.985], [6.784, 4.454, 19.225], [9.51, 10.169, 14.315], [5.727, 9.147, 17.389], [0.764, 3.668, 16.124], [6.36, 3.364, 16.559], [3.351, 7.814, 16.887], [4.608, 6.016, 11.274], [2.638, 4.008, 17.328], [8.369, 1.869, 18.19], [-0.307, 6.276, 15.474], [0.037, 9.226, 17.495], [6.629, 1.529, 11.986], [1.487, 2.556, 11.876], [-0.544, 9.846, 19.3], [2.966, 2.035, 20.549], [1.88, 2.436, 18.015], [4.744, 1.423, 17.373], [3.125, 0.905, 15.416], [5.474, 6.309, 17.568]]}, "run_times": ["melt and quench of 2 cells with the learned potential PET-MAD, 64 runs (163 atoms): 2,093 to 5,482 s each on 4 vCPUs (AMD EPYC, Intel Xeon).", "r²SCAN relaxation, 128 runs (163 atoms): 359 to 2,235 s each on 16 vCPUs (AMD EPYC, Intel Xeon).", "HSE06 single point, 4 runs (163 atoms): 521 to 1,198 s each on 16 vCPUs (AMD EPYC, Intel Xeon)."]}